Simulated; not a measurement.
{"formula": "Li2PbGeS4", "space_group": "I-42m", "property": "formation and cohesive energy", "units": {"formation energy": "eV per atom", "cohesive energy": "eV per atom"}, "notes": ["The measured volume is a single paper's, mostly at room temperature, and other papers' can differ from it by 1 or 2%.", "These energies are for 0 K, without zero-point motion, and without spin–orbit coupling unless their method names it.", "The starting structure is a measured one from the Crystallography Open Database, with 8 atoms in the primitive cell.", "A method without structure_from relaxed the crystal itself. Its time sums all of its runs on this crystal, with any search of magnetic orders. A method with structure_from starts from that ground state, whose runs its time leaves out, and so does one with relaxed_again_from, which then relaxes the crystal by its own method. Runs on elements and free atoms, which many crystals share, are mostly left out too. Machines differ, so like runs' times can differ severalfold. K-points are counted before symmetry."], "calculated": {"the local density approximation": [{"method": "LDA", "program": "our DFT code", "notes": ["Its PAW files were made for PBE, and in tests two programs' LDA formation energies typically differed by 0.01 eV per atom, and by 0.02 in oxides."], "values": {"formation energy": -0.864}, "volume_above_measured_percent": -5.2, "vCPU_hours": 0.089, "longest_run": "Our DFT code, LDA relaxation (8 atoms, 75 k-points, 7 steps): 25 s on 4 vCPUs (Intel Xeon)"}], "GGAs": [{"method": "BLYP", "program": "our DFT code", "values": {"formation energy": -0.883}, "volume_above_measured_percent": 12.3, "vCPU_hours": 0.15, "longest_run": "Our DFT code, BLYP relaxation (8 atoms, 75 k-points, 13 steps): 43 s on 4 vCPUs (Intel Xeon)"}, {"method": "PBE", "program": "VASP 6.6.1", "values": {"formation energy": -0.821}, "volume_above_measured_percent": 3.5}, {"method": "PBE", "program": "our DFT code", "values": {"formation energy": -0.826}, "volume_above_measured_percent": 3.5, "vCPU_hours": 0.073, "longest_run": "Our DFT code, PBE relaxation (8 atoms, 75 k-points, 6 steps): 17 s on 4 vCPUs (Intel Xeon)"}, {"method": "PBEsol", "program": "our DFT code", "values": {"formation energy": -0.836}, "volume_above_measured_percent": -1.8, "vCPU_hours": 0.074, "longest_run": "Our DFT code, PBEsol relaxation (8 atoms, 256 k-points, 5 steps): 17 s on 4 vCPUs (AMD EPYC)"}, {"method": "PBEsol", "program": "VASP 6.6.1", "values": {"formation energy": -0.832}, "volume_above_measured_percent": -1.7}, {"method": "revPBE", "program": "our DFT code", "values": {"formation energy": -0.78}, "volume_above_measured_percent": 7.2, "vCPU_hours": 0.072, "longest_run": "Our DFT code, revPBE relaxation (8 atoms, 75 k-points, 8 steps): 16 s on 4 vCPUs (AMD EPYC)"}, {"method": "RPBE", "program": "our DFT code", "values": {"formation energy": -0.778}, "volume_above_measured_percent": 8.5, "vCPU_hours": 0.13, "longest_run": "Our DFT code, RPBE relaxation (8 atoms, 192 k-points, 5 steps): 42 s on 4 vCPUs (Intel Xeon)"}], "GGAs with dispersion forces": [{"method": "BEEF-vdW", "program": "VASP 6.6.1", "values": {"formation energy": -0.864}, "volume_above_measured_percent": 5.3}, {"method": "optB86b-vdW", "program": "VASP 6.6.1", "values": {"formation energy": -0.88}, "volume_above_measured_percent": 0.6}, {"method": "optB88-vdW", "program": "VASP 6.6.1", "values": {"formation energy": -0.917}, "volume_above_measured_percent": 2.3}, {"method": "PBE+D3", "program": "our DFT code", "values": {"formation energy": -0.885}, "volume_above_measured_percent": -1.8, "vCPU_hours": 0.11, "longest_run": "Our DFT code, PBE+D3 relaxation (8 atoms, 256 k-points, 4 steps): 30 s on 4 vCPUs (Intel Xeon)"}, {"method": "rev-vdW-DF2", "program": "VASP 6.6.1", "values": {"formation energy": -0.88}, "volume_above_measured_percent": 1.0}, {"method": "revPBE+D3", "program": "our DFT code", "values": {"formation energy": -0.917}, "volume_above_measured_percent": -3.7, "vCPU_hours": 0.078, "longest_run": "Our DFT code, revPBE+D3 relaxation (8 atoms, 75 k-points, 7 steps): 13 s on 4 vCPUs (AMD EPYC)"}, {"method": "rVV10", "program": "VASP 6.6.1", "values": {"formation energy": -0.887}, "volume_above_measured_percent": 3.7}, {"method": "vdW-DF-cx", "program": "VASP 6.6.1", "values": {"formation energy": -0.862}, "volume_above_measured_percent": -0.6}, {"method": "vdW-DF2", "program": "VASP 6.6.1", "values": {"formation energy": -0.959}, "volume_above_measured_percent": 11.4}, {"method": "vdW-DF3-opt2", "program": "VASP 6.6.1", "values": {"formation energy": -0.881}, "volume_above_measured_percent": 0.3}], "meta-GGAs": [{"method": "LAK", "program": "VASP 6.6.1", "values": {"formation energy": -0.99}, "volume_above_measured_percent": 6.5}, {"method": "MS2", "program": "VASP 6.6.1", "values": {"formation energy": -0.901}, "volume_above_measured_percent": -0.4}, {"method": "r²SCAN", "program": "our DFT code", "values": {"formation energy": -0.953, "cohesive energy": 3.66}, "volume_above_measured_percent": 1.5, "vCPU_hours": 0.1, "longest_run": "Our DFT code, r²SCAN relaxation (8 atoms, 75 k-points, 7 steps): 19 s on 4 vCPUs (AMD EPYC)"}, {"method": "r²SCAN", "program": "VASP 6.6.1", "values": {"formation energy": -0.954, "cohesive energy": 3.65}, "volume_above_measured_percent": 1.6}, {"method": "r²SCAN", "program": "ABINIT 10.8.3", "values": {"formation energy": -0.954}, "volume_above_measured_percent": 1.8}, {"method": "r²SCAN+D3", "program": "our DFT code", "values": {"formation energy": -0.973}, "volume_above_measured_percent": -0.8, "vCPU_hours": 0.14, "longest_run": "Our DFT code, r²SCAN+D3 relaxation (8 atoms, 6×6×6 k-mesh, 4 steps): 30 s on 4 vCPUs (Intel Xeon)"}, {"method": "r²SCAN+D4", "program": "our DFT code", "values": {"formation energy": -0.963}, "volume_above_measured_percent": 0.1, "vCPU_hours": 0.16, "longest_run": "Our DFT code, r²SCAN+D4 relaxation (8 atoms, 75 k-points, 6 steps): 40 s on 4 vCPUs (Intel Xeon)"}, {"method": "r²SCAN+rVV10", "program": "our DFT code", "values": {"formation energy": -0.958, "cohesive energy": 3.8}, "volume_above_measured_percent": -0.2, "vCPU_hours": 0.21, "longest_run": "Our DFT code, r²SCAN+rVV10 relaxation (8 atoms, 75 k-points, 6 steps): 50 s on 4 vCPUs (Intel Xeon)"}, {"method": "SCAN", "program": "VASP 6.6.1", "values": {"formation energy": -0.93}, "volume_above_measured_percent": 1.0}, {"method": "r²SCAN+rVV10, corrected for spin–orbit coupling", "program": "our DFT code", "structure_from": "r²SCAN+rVV10", "spin_orbit_shift_from": {"formation energy": "r²SCAN+rVV10+SOC in our DFT code"}, "values": {"formation energy": -0.923}, "vCPU_hours": 0.15, "longest_run": "Our DFT code, r²SCAN+rVV10+SOC single point with band energies (8 atoms, 45 k-points, bands at 11 k-points): 43 s on 4 vCPUs (Intel Xeon)"}, {"method": "r²SCAN, corrected for spin–orbit coupling", "program": "our DFT code", "structure_from": "r²SCAN", "spin_orbit_shift_from": {"formation energy": "r²SCAN+SOC in our DFT code"}, "values": {"formation energy": -0.918}, "vCPU_hours": 0.15, "longest_run": "Our DFT code, r²SCAN+SOC single point with band energies (8 atoms, 45 k-points, with a search for the band edges over many further k-points): 29 s on 16 vCPUs (AMD EPYC)"}], "hybrid functionals": [{"method": "B3LYP", "program": "our DFT code", "values": {"formation energy": -0.961}, "volume_above_measured_percent": 7.0, "vCPU_hours": 0.52, "longest_run": "Our DFT code, B3LYP relaxation (8 atoms, 3×3×3 k-mesh, 8 steps): 61 s on 16 vCPUs (AMD EPYC)"}, {"method": "HSE06", "program": "our DFT code", "values": {"formation energy": -0.9}, "volume_above_measured_percent": 1.0, "vCPU_hours": 0.4, "longest_run": "Our DFT code, HSE06 single point with band energies (8 atoms, 75 k-points, bands at 6 k-points): 30 s on 16 vCPUs (AMD EPYC)"}, {"method": "HSE06", "program": "VASP 6.6.1", "values": {"formation energy": -0.894}, "volume_above_measured_percent": 1.1}, {"method": "HSE06+D3", "program": "our DFT code", "values": {"formation energy": -0.959}, "volume_above_measured_percent": -4.6, "vCPU_hours": 0.65, "longest_run": "Our DFT code, HSE06+D3 relaxation (8 atoms, 3×3×3 k-mesh, 4 steps): 64 s on 16 vCPUs (AMD EPYC)"}, {"method": "HSEsol", "program": "our DFT code", "values": {"formation energy": -0.912}, "volume_above_measured_percent": -2.4, "vCPU_hours": 0.67, "longest_run": "Our DFT code, HSEsol single point with band energies (8 atoms, 75 k-points, bands at 7 k-points): 70 s on 16 vCPUs (AMD EPYC)"}, {"method": "PBE0", "program": "our DFT code", "values": {"formation energy": -0.912}, "volume_above_measured_percent": 0.8, "vCPU_hours": 0.47, "longest_run": "Our DFT code, PBE0 single point with band energies (8 atoms, 75 k-points, bands at 6 k-points): 41 s on 16 vCPUs (AMD EPYC)"}, {"method": "r²SCAN0", "program": "our DFT code", "values": {"formation energy": -0.991}, "volume_above_measured_percent": 0.2, "vCPU_hours": 0.45, "longest_run": "Our DFT code, r²SCAN0 single point with band energies (8 atoms, 75 k-points, bands at 6 k-points): 47 s on 16 vCPUs (AMD EPYC)"}, {"method": "r²SCANh", "program": "our DFT code", "values": {"formation energy": -0.969}, "volume_above_measured_percent": 0.9, "vCPU_hours": 0.94, "longest_run": "Our DFT code, r²SCANh single point with band energies (8 atoms, 75 k-points, bands at 7 k-points): 2.6 min on 16 vCPUs (AMD EPYC)"}, {"method": "HSE06, corrected for spin–orbit coupling", "program": "our DFT code", "structure_from": "HSE06", "spin_orbit_shift_from": {"formation energy": "r²SCAN+SOC in our DFT code"}, "values": {"formation energy": -0.865}, "vCPU_hours": 0.48, "longest_run": "Our DFT code, HSE06+SOC single point with band energies (8 atoms, 3×3×3 k-mesh, bands at 3 k-points): 85 s on 16 vCPUs (AMD EPYC)"}]}, "without_a_value": [{"methods": ["AM05 in VASP"], "why": "It ran, and gave no value of this that we count. Its report says: Elemental S couldn't be calculated in AM05, so there is no formation energy."}, {"methods": ["revTPSS in VASP"], "why": "Our set-up doesn't run it."}, {"methods": ["r²SCAN-L in VASP"], "why": "Our set-up doesn't run it."}, {"methods": ["OFR2 in VASP"], "why": "Our set-up doesn't run it."}]}